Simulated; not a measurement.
{"formula": "MnSeF", "space_group": "P3m1", "property": "one free layer's structure and bands, and the energy to peel it off the crystal", "method": {"name": "r²SCAN+rVV10", "program": "dft", "known_error": "Layers with moments or a Hubbard U are all but untested against measurement, and in our tests of r²SCAN+rVV10 on others its exfoliation energies lay within the wide scatter of measurements for three crystals and 35% under the one measurement for a fourth, and of gapless layers only graphene has been compared, whose work function it put 0.3 eV too low."}, "notes": ["The layer is polar, so its work functions are for its lower face and then its upper one, by the heights in its structure.", "The layer's values leave out spin–orbit coupling.", "The free layer keeps the order of spins that it has within the crystal, and no other was tried.", "Without a Hubbard U, r²SCAN can turn an insulating oxide or halide with moments into a metal, so the real layer may have a gap.", "The shortest contact between the crystal's layers is Se–F.", "The layer was relaxed with about 14 Å of vacuum between its images, keeping its symmetry, and wasn't tested for distortions or unstable vibrations. Its cell is converged to about 0.3% by its stress, with any steps made between relaxations in fixed cells.", "The space group and the ground state are the bulk crystal's, as are the sizes of the errors in the later notes, though their warnings about the method hold for the layer too.", "The remaining notes are on the crystal's structure and ground state.", "Without a U, r²SCAN+rVV10 can turn an insulating oxide or halide with moments into a metal.", "r²SCAN+rVV10 can give a metal moments that are too large, or that the real one lacks, and can choose the wrong order.", "r²SCAN's large moments on Mn made several metals' volumes over 5% too large in our tests."], "caution": "Some of these results are doubtful; see the notes after them.", "structure": {"free_layer": {"layer_group_in_its_standard_setting": "p3m1", "cell": {"a": 3.357, "b": 3.357, "gamma": 120.0}, "columns": ["element", "x", "y", "height_Å", "moment_within_its_sphere_μB"], "atoms": [["Mn", 0.0, 0.0, -0.3, 3.83], ["Se", 0.6667, 0.3333, 1.276, -0.27], ["F", 0.3333, 0.6667, -1.276, 0.08]], "relaxed_in": "r²SCAN+rVV10"}, "bulk_crystal": {"cell": {"a": 3.376, "c": 5.306}, "sites": [["Mn", "1a", 0, 0, 0], ["Se", "1b", "1/3", "2/3", 0.2966], ["F", "1c", "2/3", "1/3", 0.8244]], "relaxed_in": "r²SCAN+rVV10", "starting_structure": "a calculated one from the Alexandria database"}}, "values": {"exfoliation_energy_meV_per_Å2": 17.9, "exfoliation_energy_meV_per_atom": 59, "exfoliation_energy_from_a_better_stacking_meV_per_Å2": 19.6, "layer_band_gap_eV": 0.0, "layer_states_at_fermi_level_per_eV_per_atom": 0.33, "layer_gap_of_one_spin_eV": 1.91, "layer_work_function_eV": [5.11, 5.58], "layer_step_in_vacuum_level_eV": 0.47, "layer_magnetic_order": "ferromagnetic", "layer_net_moment_μB_per_formula_unit": 4.0, "layer_thickness_between_outermost_nuclei_Å": 2.55, "layer_strain_when_freed_percent": -0.6, "layer_spacing_in_the_crystal_Å": 5.31, "shortest_contact_between_layers_Å": 3.41}, "ground_state": {"method": "r²SCAN+rVV10", "program": "dft", "energy_above_hull_meV_per_atom": 226, "magnetic_order": "ferromagnetic", "kind_of_order_is_decided_in_this_method": false}, "notes_on_the_results": {"notes": ["By an estimate from runs of rigid layers, the crystal would gain 1.7 meV/Å² by sliding its layers to another stacking.", "The layer is a half-metal, whose Fermi level lies in the gap of one spin.", "The remaining notes are on the crystal's structure and ground state.", "The magnetic order is undecided, since the lowest states are too close to rank with confidence.", "The Mn ions lie on a symmetry axis and, by a rough count from the net moment, may have their d level partly filled, and no run started from a Jahn–Teller distortion that alternates from ion to ion. So r²SCAN+rVV10 could have missed a gap that needs such a distortion, or an order of the orbitals or charges."]}, "run_times": {"this_property": ["r²SCAN+rVV10 single point, 6 runs (3 atoms, spin-polarised): from 17 s (256 k-points, cell with vacuum) to 70 s (3,328 k-points) on 4 vCPUs (AMD EPYC), summing to 4.2 min.", "r²SCAN+rVV10 single point (3 atoms, 3,328 k-points, spin-polarised): 58 s on 16 vCPUs (AMD EPYC).", "r²SCAN+rVV10 relaxation in a fixed cell, 3 runs (3 atoms, 256 k-points, spin-polarised, cell with vacuum): from 9 s to 11 s (both of those: 3 steps) on 16 vCPUs (AMD EPYC), summing to 31 s.", "r²SCAN+rVV10 single point with band energies (3 atoms, 289 k-points, bands at 172 k-points, spin-polarised, cell with vacuum): 22 s on 16 vCPUs (AMD EPYC).", "r²SCAN+rVV10 single point with band energies (3 atoms, 289 k-points, bands at 20 k-points, spin-polarised, cell with vacuum): 19 s on 4 vCPUs (AMD EPYC).", "Together these used 48 vCPU-minutes."]}}